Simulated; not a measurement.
{"formula": "Sc5In2Bi", "space_group": "I4/mcm", "property": "relaxed structure and formation energy", "method": {"name": "r²SCAN", "program": "dft", "known_error": "On alloys and other crystals with few anions or none in our tests, it missed measured formation enthalpies by 0.05 eV per atom and volumes by 1.5% on average. Its competing phases and elements may have used any of our builds. Put on one zero, their energies agreed within 0.13 meV per atom in nine of ten, but about one magnetic run in fifty ended in another state."}, "notes": ["DFT took every step of the relaxation. No distortion of lower symmetry was looked for, except any that an order of spins or orbitals brings, so the crystal may be unstable against one.", "The values with spin–orbit coupling rest on a further run, with no atom moved. All the others leave it out.", "The hull is built from a list of measured and predicted phases of these elements, in the same method. Most of those were relaxed by a learned potential and then loosely by DFT, which in a few left the potential's cell as it was.", "In our tests the cohesive energies of 22 transition metals missed by 0.4 eV per atom on average, and a compound carries its elements' errors in proportion.", "Without spin–orbit coupling, which lowers free atoms of Tl, Pb, Bi and Po, the cohesive energy is too high.", "The states at the Fermi level are averaged over about 0.1 eV.", "A label such as Sc1 counts that element's sites, in the structure's order.", "Our list of phases has no other structure of this formula, so none was compared."], "structure": {"cell": {"a": 7.917, "c": 12.168}, "sites": [["Sc", "4c", 0, 0, 0], ["Sc", "16l", 0.1506, 0.6506, 0.1513], ["In", "8h", 0.3518, 0.8518, 0], ["Bi", "4a", 0, 0, 0.25]], "relaxed_in": "r²SCAN", "before_relaxation": {"source": "a calculated one from the Alexandria database", "space_group": "I4/mcm", "cell": {"a": 7.927, "c": 12.224}, "sites": [["Sc", "4c", 0, 0, 0], ["Sc", "16l", 0.1503, 0.6503, 0.1527], ["In", "8h", 0.3518, 0.8518, 0], ["Bi", "4a", 0, 0, 0.25]]}}, "values": {"formation_energy_eV_per_atom": -0.511, "energy_above_hull_meV_per_atom": 61, "cohesive_energy_eV_per_atom": 3.91, "band_gap_eV": 0.0, "states_at_fermi_level_per_eV_per_atom": 0.69, "unenhanced_sommerfeld_coefficient_mJ_per_K2_per_mol_of_atoms": 1.63, "density_g_per_cm3": 5.78, "volume_Å3_per_atom": 23.83, "magnetic_order": "none", "formation_energy_with_spin_orbit_eV_per_atom": -0.502, "band_gap_with_spin_orbit_eV": 0.0, "states_at_fermi_level_with_spin_orbit_per_eV_per_atom": 0.69, "dimensions_of_bonding": 3, "is_polar": false, "nearest_neighbours_Å": {"Sc–In": 2.91, "Sc–Bi": 3.04}, "neighbours": {"Sc1": "4 In at 3.02 Å, 2 Bi at 3.04 Å and 8 Sc at 3.53 Å", "Sc2": "3 In (1 at 2.91 and 2 at 3.00 Å), 2 Bi at 3.24 Å and 7 Sc at 3.28 to 3.68 Å", "In": "8 Sc (2 at 2.91, 4 at 3.00 and 2 at 3.02 Å) and 1 In at 3.32 Å", "Bi": "10 Sc (2 at 3.04 and 8 at 3.24 Å)"}, "lowest_mixture_of_other_formulas": [{"formula": "Sc10In3Bi3", "space_group": "P-62m", "share_of_atoms": 0.4, "formation_energy_eV_per_atom": -0.606, "structure_is_by_analogy": true}, {"formula": "Sc2In", "space_group": "P6_3/mmc", "share_of_atoms": 0.375, "formation_energy_eV_per_atom": -0.477, "structure_is_from": "the Materials Project"}, {"formula": "Sc5In2Bi2", "space_group": "Cmce", "share_of_atoms": 0.225, "formation_energy_eV_per_atom": -0.669, "structure_is_from": "Alexandria"}], "energy_above_that_mixture_meV_per_atom": 61, "lower_form_from_a_second_start": {"space_group": "I4/mcm", "cell": {"a": 7.72, "c": 12.857}, "sites": [["Sc", "4c", 0, 0, 0], ["Sc", "16l", 0.1567, 0.6567, 0.1526], ["In", "8h", 0.3617, 0.8617, 0], ["Bi", "4a", 0, 0, 0.25]]}}, "notes_on_the_results": {"notes": ["Started from a learned potential's guess instead, DFT relaxes the crystal into another form, with space group I4/mcm and 23.95 Å³ per atom, which is 6 meV per atom lower, and which the energy above the hull doesn't count. That form is ferromagnetic, with moments of up to 0.29 μB within atomic spheres.", "Neighbours in that form: Sc1 has 4 In at 2.99 Å, 2 Bi at 3.21 Å and 8 Sc at 3.51 Å. Sc2 has 3 In (1 at 2.98 and 2 at 3.01 Å), 2 Bi at 3.17 Å and 6 Sc at 3.23 to 3.51 Å. In has 8 Sc (2 at 2.98, 2 at 2.99 and 4 at 3.01 Å) and 1 In at 3.02 Å. Bi has 10 Sc (8 at 3.17 and 2 at 3.21 Å).", "The other values and the later notes are of the crystal, and not of that form.", "The formation energy is relative to hcp Sc (ferromagnetic in r²SCAN, unlike the real metal; the moments lower that metal by about 40 meV per Sc atom), tetragonal In and rhombohedral Bi.", "No lower state came from starting with parallel or opposed spins."]}, "run_times": {"relaxation_and_ground_state": ["The learned potential PET-MAD, first guess at the structure, which DFT may not use (16 atoms): 10 s on 4 vCPUs (AMD EPYC).", "r²SCAN single point, 5 runs (16 atoms): from 15 s (5×5×5 k-mesh, light settings) to 31 s (245 k-points) on 4 vCPUs (Intel Xeon), summing to 1.8 min.", "r²SCAN single point, 27 runs (spin-polarised): from 6 s (16 atoms, 5×5×5 k-mesh, light settings) to 85 s (32 atoms, 64 k-points, light settings) on 16 vCPUs, summing to 12 min.", "r²SCAN relaxation, 6 runs (16 atoms): from 8 s (75 k-points, 3 steps) to 6.2 min (120 k-points, spin-polarised, 8 steps) on 16 vCPUs, summing to 10 min.", "r²SCAN single point with band energies (16 atoms, 5×5×5 k-mesh, bands at 70 k-points): 15 s on 16 vCPUs (AMD EPYC).", "r²SCAN single point with density of states (16 atoms, 75 k-points, 600-point k-mesh for the density of states): 12 s on 16 vCPUs (AMD EPYC).", "r²SCAN+SOC single point with density of states (16 atoms, 75 k-points, 600-point k-mesh for the density of states): 41 s on 16 vCPUs (AMD EPYC).", "Together these used 6.5 vCPU-hours."]}}